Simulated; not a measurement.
{"property": "capture of carriers at a defect's level", "host": "wurtzite AlN", "formula": "AlN", "space_group": "P6_3mc", "defect": "Li on a site of Al next to Y on a site of Al", "symbol": "Li_Al–Y_Al", "level": "(0/-1)", "series": ["Capture at the levels of Li_Al–Y_Al in wurtzite AlN", "Capture at the (0/-1) level of Li_Al in wurtzite AlN, alone and with a neighbouring defect", "Capture at the (0/-1) level of Y_Al in wurtzite AlN, alone and with a neighbouring defect"], "method": "Every value is calculated by DFT, and not measured, in our plane-wave PAW DFT code. Each is under its method's name: the screened hybrid HSE06; DD-r²SCAN, which is r²SCAN with a share of 1/ε∞ = 0.236 of unscreened exact exchange; the middle-range hybrid HISS; or plain r²SCAN, whose gap is too narrow. The cell has 160 sites, on r²SCAN's lattice, with one mean-value k-point and smooth cutoffs centred on 480 eV (HSE06 and HISS) and 510 eV (DD-r²SCAN and r²SCAN). Each charge's start came from a search of many sites, shapes and spins in r²SCAN and HSE06, on an earlier build. HSE06 relaxed those starts. To find two states that a downhill path joins, one charge's structure is then given the other charge and relaxed. Each method relaxed both states at those spins, and followed each along the line through the minima, with closed shells kept unpolarised. Lower electronic states were searched for at both minima's structures, and not at the other points. The points take a looser SCF tolerance than the default, which moved a test's energy by under 0.2 meV. Where the carrier leaves its orbital on the defect, the difference of the two curves is extended as a straight line. Levels have Kumagai and Oba's correction (Phys. Rev. B 89, 195205), and count from that method's own band edges. The ions beyond the cell are added, as a second vibration that a point charge displaces, to the relaxation energies, Huang–Rhys factors, light, barriers and cross-sections. Cross-sections follow Alkauskas, Yan and Van de Walle (Phys. Rev. B 90, 075202), on each method's anharmonic curves. All take HSE06's electron–phonon coupling with the bands within 26 meV of the edge, uncorrected for the cell's charge, and a point charge's Sommerfeld factor at HSE06's harmonic mean mass. That analysis is by our own code. There is no spin–orbit coupling, dispersion term, vibrational entropy or narrowing of the gap by vibrations.", "lab_check": {"result": "This kind missed most of the marks that were set before it was compared with measurements. Only its levels passed. The figures are HSE06's, mostly for Si, Ge and GaN, and no gate oxide or silicon nitride was checked.", "levels": "Passed in HSE06 and DD-r²SCAN, and missed in the other two. 55 of 57 were found, and missed by 0.13 eV on average (10% of the gap), and by up to 0.67. DD-r²SCAN's missed by 0.13, HISS's by 0.18 and r²SCAN's by 0.28. Differences within a host missed by 0.14 eV, which is 90% of their mean size, though those over 0.2 eV had the right sign in 93% of pairs. The only three in oxides (Ga₂O₃ and ZnO) were all about 0.4 eV too shallow (34 to 71% of their depth). HSE06's gaps of GaN and AlN are 8% too narrow, and the other hybrids' 5 to 16% too wide. Oxides' gaps may be further off.", "relaxation_energies": "Missed. 20 were too large by 0.17 eV on average (53% of the measured mean), as an offset and not a factor, and the other hybrids' were larger still. In GaN about 0.07 eV of that comes from how the measured ones are defined. Changes within a host were good to 28%, and those over 0.1 eV had the right sign in 96% of pairs. Ten phonon energies were 37% too low, largely as they leave out the ions beyond the cell.", "light": "Missed. All 16 energies were too low, by 0.45 eV on average (17%; DD-r²SCAN's missed by 12% and HISS's by 11%) and by up to 1.3 in ZnO, though changes over 0.2 eV within a host all had the right sign. Ten widths in GaN were within 11% on average, but their order was unreliable.", "cross_sections": "Missed badly. 30 of 44 got a value. The 16 that release under three times their relaxation energy were off by a median factor of 10, and by up to 10⁵. The other 14 were off by a median factor of about 6,000, and by up to 10¹⁰ or more, nearly all too low, as were all 7 at attractive centres.", "barriers": "Missed. The cross-sections' own had a value for only 11, which missed by 0.02 eV on average, or as much as their size. Of the 16 classical barriers on the curves, 8 were under 0.1 eV, and the rest were 0.12 to 2.3 eV. So a high barrier or a small cross-section here doesn't show that the real capture is slow."}, "known_error": "A random sample, of 69 levels of 25 defects, was repeated in HSE06 in a cell about twice as large, at one k-point. In gaps over 2 eV the levels moved by 0.3% of the gap on average, the relaxation energies by 1.5% of their mean and the barriers by 5% of theirs. In narrower gaps those were 1.3%, 7% and 27%, the last mostly in a few cases. Cross-sections typically moved under twofold, but at worst by over 10⁵ (in Ge). By the later, fuller set of those repeats, about one in nine distances between the minima, and one in seven Huang–Rhys factors, moved by 10% or more. Searching 26 crossings in all coordinates changed their barriers by about 20% of their mean, and lowered 5 by over 0.1 eV. In a small cell, VASP's HSE06 repeated 172 sums of the two relaxation energies to 0.3% of their mean in the wider gaps, and to 0.5% in the narrower. In one more it ended in another electronic state, and was 55% higher. A barrier that rests on an extended curve is rough. Searching 61 defects again, with three times the random moves, found a lower state at 7 of their 183 stable charges (4%).", "definitions": "Q is the mass-weighted distance along the straight line from the higher charge's minimum (x = 0) to the lower's (x = 1). A charge's relaxation energy is its energy at the other's structure above its own minimum. Its phonon energy is from the cell's curvature along Q about that minimum, and its Huang–Rhys factor counts the phonons in its relaxation. A barrier on the curves is the least classical energy at which the two states meet, with the carrier at its band's edge. Tunnelling or a crossing off the line can make a real activation energy far lower, and a repulsive centre's field adds to it. Marcus's is (released − λ)²/4λ, for the mean relaxation energy λ, where the two are within twofold. A capture is inverted if it releases more than the final charge's relaxation energy. Light's energies are vertical ones, between the level and that band's edge. They're given where they lie in the gap and both charges keep the carrier on the defect, and don't show that it glows. A width is at half height, for a Gaussian. It takes one vibration along the line for all those in the cell, and so is narrower than they would give wherever soft and stiff ones both take part. A cross-section is for direct capture by many phonons alone, into one final structure, and is the coefficient over √(3kT/m), with the density-of-states mass. It leaves out capture through excited or hydrogen-like states, other vibrations, Auger capture and light, so a real one can be far larger. The carrier is taken to be in its band, though many oxides trap holes by themselves. A host's atom between the sites, with an empty site beside it, has sometimes just swung aside by about 1 Å, with its bonds whole. A small v is a vacancy.", "notes_with_values_in_HSE06_unless_they_name_another_method": ["Some of these results are doubtful; see the notes after them."], "band_gap_eV": {"HSE06": 5.59, "DD-r²SCAN": 6.65, "HISS": 6.62, "r²SCAN": 4.91}, "level_above_valence_band_eV": {"HSE06": 1.13, "DD-r²SCAN": 1.69, "HISS": 1.61, "r²SCAN": 0.68}, "distance_between_the_minima_u½Å": {"HSE06": 1.37, "DD-r²SCAN": 1.44, "HISS": 1.5, "r²SCAN": 1.06}, "longest_move_of_an_atom_Å": {"HSE06": 0.13, "DD-r²SCAN": 0.13, "HISS": 0.14, "r²SCAN": 0.1}, "part_of_each_relaxation_energy_from_ions_beyond_the_cell_eV": 0.2, "states": [{"charge": 0, "net_spin_μB": 2, "structure_in_HSE06": "One Li lies on a 4-fold site of Al, with 4 N at 1.91 to 2.19 Å. One Y lies 0.30 Å from a 4-fold site of Al, with 5 N at 2.14 to 2.72 Å. Those two atoms are 2.92 Å apart.", "relaxation_energy_eV": {"HSE06": 0.69, "DD-r²SCAN": 0.87, "HISS": 0.97, "r²SCAN": 0.48}, "phonon_energy_meV": {"HSE06": 51, "DD-r²SCAN": 53, "HISS": 54, "r²SCAN": 49}, "Huang_Rhys_factor": {"HSE06": 12.0, "DD-r²SCAN": 14.0, "HISS": 16.0, "r²SCAN": 7.4}}, {"charge": -1, "net_spin_μB": 1, "structure_in_HSE06": "One Li lies on a 4-fold site of Al, with 4 N at 1.95 to 2.18 Å. One Y lies on a 4-fold site of Al, with 5 N at 2.15 to 2.70 Å. Those two atoms are 3.01 Å apart.", "relaxation_energy_eV": {"HSE06": 0.69, "DD-r²SCAN": 0.83, "HISS": 0.91, "r²SCAN": 0.53}, "phonon_energy_meV": {"HSE06": 54, "DD-r²SCAN": 56, "HISS": 57, "r²SCAN": 53}, "Huang_Rhys_factor": {"HSE06": 11.0, "DD-r²SCAN": 13.0, "HISS": 14.0, "r²SCAN": 7.9}}], "electron_capture": {"reaction": "Li_Al–Y_Al(0) + e⁻ → Li_Al–Y_Al(-1)", "centre": "neutral", "energy_released_eV": {"HSE06": 4.46, "DD-r²SCAN": 4.96, "HISS": 5.01, "r²SCAN": 4.22}, "barrier_rests_on_an_extended_curve_in": "HSE06, DD-r²SCAN, HISS and r²SCAN", "barrier_on_the_curves_eV": {"HSE06": "over 2.5", "DD-r²SCAN": "over 2.5", "HISS": "over 2.5", "r²SCAN": "over 2.5"}, "Marcus's_barrier_eV": {"HSE06": "over 2.5", "DD-r²SCAN": "over 2.5", "HISS": "over 2.5", "r²SCAN": "over 2.5"}, "emitted_light_eV": {"HSE06": 3.78, "DD-r²SCAN": 4.13, "HISS": 4.1, "r²SCAN": 3.7}, "its_width_at_0_K_eV": {"HSE06": 0.43, "r²SCAN": 0.45}, "absorbed_light_that_frees_the_carrier_eV": {"HSE06": 5.15, "DD-r²SCAN": 5.83, "HISS": 5.98, "r²SCAN": 4.7}, "doubts_on_the_cross_section": "In HSE06 the capture releases over three times its relaxation energy, where one vibration gives far too little, and other routes usually take over.", "direct_multiphonon_cross_section_at_300_K_cm²": {"HSE06": "under 1e-24", "DD-r²SCAN": "under 1e-24", "HISS": "under 1e-24", "r²SCAN": "under 1e-24"}, "in_HSE06": {"coupling_eV_per_u½Å": 0.012, "coupling_taken_at": "Li_Al–Y_Al(0)", "Sommerfeld_factor_at_300_K": 1.0}}, "hole_capture": {"reaction": "Li_Al–Y_Al(-1) + h⁺ → Li_Al–Y_Al(0)", "centre": "attractive", "energy_released_eV": {"HSE06": 1.13, "DD-r²SCAN": 1.69, "HISS": 1.61, "r²SCAN": 0.68}, "barrier_rests_on_an_extended_curve_in": "HSE06, DD-r²SCAN, HISS and r²SCAN", "barrier_on_the_curves_eV": {"HSE06": 0.07, "r²SCAN": 0.03}, "Marcus's_barrier_eV": {"HSE06": 0.07, "DD-r²SCAN": 0.21, "HISS": 0.12, "r²SCAN": 0.02}, "emitted_light_eV": {"HSE06": 0.44, "DD-r²SCAN": 0.82, "HISS": 0.64, "r²SCAN": 0.21}, "its_width_at_0_K_eV": {"DD-r²SCAN": 0.51}, "absorbed_light_that_frees_the_carrier_eV": {"HSE06": 1.82, "DD-r²SCAN": 2.52, "HISS": 2.52, "r²SCAN": 1.21}, "doubts_on_the_cross_section": "With the coupling at Li_Al–Y_Al(-1) instead, HSE06 gives 3.9e-19 cm², though that coupling may be another orbital's. An attractive centre often captures much faster through its hydrogen-like states.", "direct_multiphonon_cross_section_at_300_K_cm²": {"HSE06": 5.3e-15, "DD-r²SCAN": 2.3e-16, "HISS": 2e-15, "r²SCAN": 8.1e-15}, "its_range_among_the_hybrids_in_decades": 1.4, "in_HSE06": {"coupling_eV_per_u½Å": 0.014, "coupling_taken_at": "Li_Al–Y_Al(0)", "Sommerfeld_factor_at_300_K": 16.0, "coefficient_at_300_K_cm³_per_s": 4.9e-08, "cross_section_cm²": {"150 K": 9.2e-15, "450 K": 4.2e-15}, "its_activation_energy_near_300_K_eV": -0.02}}, "agreement_between_methods": {"the_level_lies": {"in the gap's lower half": "HSE06, DD-r²SCAN, HISS and r²SCAN"}, "the_lower_barrier_on_the_curves_is": {"the hole's": "HSE06, DD-r²SCAN, HISS and r²SCAN"}, "the_electron's_capture_is": {"inverted": "HSE06, DD-r²SCAN, HISS and r²SCAN"}, "the_hole's_capture_is": {"inverted": "HSE06, DD-r²SCAN, HISS and r²SCAN"}, "range_of_λ_among_the_hybrids_as_percent_of_its_mean": 30}, "atoms_in_HSE06": {"orbital_that_takes_the_carrier": "By Löwdin's projections at x = 0.5 and one k-point, which can make like atoms differ, it has 53% on N6 (mostly p), 10% on N1 (mostly p) and 8% on N3 (mostly p), and 3% on the half of the atoms that is furthest from the defect.", "bonds_and_near_distances_that_change_most_Å_from_0_to_-1": ["N6–Li1 2.194 → 1.949", "N3–Li1 2.059 → 2.178", "Al1–N6 1.912 → 1.842", "N6–Al3 1.888 → 1.820", "N6–Al2 1.888 → 1.823", "N2–Li1 1.954 → 2.011"], "columns": "atom | place at x = 0, in Å from the defect's middle | move to x = 1, in Å | moments at x = 0 and 1, in μB | Bader charges likewise", "nearest_atoms": ["Li1 | -0.70 0.46 -1.19 | -0.09 -0.06 -0.05 | 0.03 0.01 | 0.87 0.86", "Y1 | 0.70 -0.46 1.19 | 0.04 -0.03 -0.01 | 0.08 0.05 | 2.01 2.01", "N1 | -0.77 2.32 -1.65 | 0.01 0.00 0.01 | 0.09 0.05 | -2.38 -2.41", "N2 | 0.91 -0.60 -1.51 | 0.02 0.00 0.01 | 0.01 0.00 | -2.42 -2.43", "N3 | -1.14 0.59 0.81 | 0.04 0.00 0.09 | 0.63 0.62 | -1.74 -1.74", "N4 | 2.57 0.50 0.79 | 0.01 0.02 -0.01 | 0.02 0.01 | -2.33 -2.35", "N5 | 0.81 -2.58 0.79 | 0.00 -0.03 -0.01 | 0.01 0.01 | -2.34 -2.35", "N6 | -2.53 -0.64 -1.70 | 0.10 0.06 0.07 | 0.68 0.05 | -1.81 -2.41", "N7 | 0.78 -0.51 3.45 | 0.00 0.00 0.00 | 0.00 0.00 | -2.38 -2.38", "Al1 | -2.31 -0.52 -3.59 | 0.00 0.00 0.12 | 0.03 0.01 | 2.48 2.48", "Al2 | -3.92 0.43 -1.00 | 0.06 -0.06 -0.03 | 0.03 0.00 | 2.48 2.48", "Al3 | -2.29 -2.38 -1.00 | -0.02 0.08 -0.03 | 0.03 0.00 | 2.48 2.48"]}, "curves_in_HSE06": {"columns": "x | Q in u½Å | the cell's energy in eV above its own minimum, of Li_Al–Y_Al(0) | of Li_Al–Y_Al(-1). Brackets mark a point that the curve leaves out, as one charge's electrons are changing their state there or before it, and a dash one that wasn't obtained.", "points": ["-2.13 | -2.92 | 2.590 | –", "-1.55 | -2.12 | 1.394 | (2.439)", "-1.01 | -1.39 | 0.599 | (1.492)", "-0.50 | -0.68 | 0.144 | 0.875", "0.00 | 0.00 | 0.000 | 0.485", "0.25 | 0.34 | 0.036 | 0.307", "0.50 | 0.68 | 0.140 | 0.148", "0.75 | 1.03 | 0.303 | 0.039", "1.00 | 1.37 | (0.495) | 0.000", "1.48 | 2.02 | (0.839) | 0.160", "1.91 | 2.62 | – | 0.621", "2.35 | 3.21 | – | 1.425", "2.77 | 3.80 | – | 2.633"]}, "host_crystal": {"primitive_cell_Å": ["3.1071 0.0000 0.0000", "-1.5536 2.6908 0.0000", "0.0000 0.0000 4.9789"], "supercell_matrix": [[-4, 0, 0], [1, -2, 2], [2, 5, 0]], "nearest_image_Å": 12.4, "means_over_directions_in_r²SCAN": {"optical_permittivity": 4.24, "static_permittivity": 8.23, "mean_longitudinal_optical_phonon_meV": 113}, "masses_of_one_band_and_valley_in_HSE06": {"electron": {"density_of_states": 0.3, "harmonic_mean": 0.3}, "hole": {"density_of_states": 1.6, "harmonic_mean": 0.64}}}, "notes_on_the_results": {"notes_with_values_in_HSE06_unless_they_name_another_method": ["Li_Al–Y_Al(0) is never the lowest charge (a negative U), by at least 0.01 eV: +1 and -1 are equal at 1.12 eV from the valence band's edge.", "This Li_Al–Y_Al(-1) lies 0.02 eV above the lowest that was found at that charge. The level between the two charges' lowest states is at 1.11 eV from the valence band's edge.", "In HSE06 the carrier moves to other atoms on the way to the conduction band, and the curves follow it. Its first orbital might give a lower barrier.", "In HSE06 the curves leave out one or more points at or between the minima, from where the energy or slope breaks from their trend, so barriers beyond that are less sure.", "In DD-r²SCAN and HISS the carrier changes its orbital on the defect between the minima. The curves keep to one orbital, so barriers beyond that change are less sure."]}, "run_times": ["HSE06 relaxation and search for lower electronic states in our DFT code, 3 runs (160 atoms): 23 to 39 s each on one H100.", "HSE06 in our DFT code: both charges' relaxations, the points of both curves, and the searches for lower electronic states (160 atoms): 154 s on one H100.", "HSE06 relaxation of the perfect supercell, and band edges in the primitive cell, in our DFT code (160 atoms): 16 s on one H200.", "HSE06 electron–phonon couplings with the band edges in our DFT code (160 atoms): 117 s on one H100.", "DD-r²SCAN in our DFT code: both charges' relaxations, the points of both curves, and the searches for lower electronic states (160 atoms): 206 s on one H100.", "DD-r²SCAN relaxation of the perfect supercell, and band edges in the primitive cell, in our DFT code (160 atoms): 17 s on one H200.", "HISS in our DFT code: both charges' relaxations, the points of both curves, and the searches for lower electronic states (160 atoms): 257 s on one H100.", "HISS relaxation of the perfect supercell, and band edges in the primitive cell, in our DFT code (160 atoms): 34 s on one H200.", "r²SCAN in our DFT code: both charges' relaxations, the points of both curves, and the searches for lower electronic states (160 atoms): 754 s on 32 vCPUs (Intel Xeon Platinum 8488C).", "r²SCAN relaxation of the perfect supercell, and band edges in the primitive cell, in our DFT code (160 atoms): 12 s on one H200."]}